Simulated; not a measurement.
{"reaction": "AlH2(NEt2) → AlH(NEt2) + H", "what": "Loss of H from (diethylamido)dihydridoaluminium as a radical, in the gas", "ligands": {"NEt2": "diethylamido"}, "about": "Each species is calculated as one uncharged molecule in vacuum, in its lowest form found, whatever its form in a real solid, liquid or vapour. Molecules are chosen to fill series, and some have never been made.", "series": ["Loss of H from MH2(NEt2) as a radical, in the gas", "Loss of X from Al(NEt2)X2 as a radical, in the gas", "Loss of H from AlH2Z as a radical, in the gas"], "method": {"program": "The DFT code, in Gaussian basis sets, with all electrons and scalar relativity (X2C).", "structures": "Shapes, conformers and spins were searched with the learned potential OrbMol-v2. The lowest few of each spin were then relaxed in PBE0-D3(BJ), which also gave the harmonic vibrations. That used x2c-TZVPPall on C and H, and the energies' basis on other atoms.", "energies": "Single points on those structures, each with a search for lower electronic states, in x2c-TZVPPall (quadruple zeta from K on) with added diffuse functions, and with no counterpoise correction. Open shells are unrestricted, and so is a singlet where that lowers it. Each species has the spin that is lowest in ωB97M-V, which is the main method. ωB97M(2) is a double hybrid.", "CCSD(T)": "On restricted Hartree–Fock orbitals, in x2c-TZVPPall, plus MP2's change on going to x2c-QZVPPall with added diffuse functions. Hf to Hg instead have cc-pwCVTZ-PP and cc-pwCVQZ-PP, with core potentials. The valence is correlated, with any shells just under it, and the rest is frozen. It isn't extrapolated to a complete basis.", "thermal_terms": "An ideal gas at 1 bar, of rigid rotors with PBE0-D3(BJ)'s unscaled harmonic vibrations. The entropy of modes under about 100 cm⁻¹ is damped by Grimme's formula. Only one conformer counts, so entropies and free energies of floppy molecules are rough. All the methods share these terms, and the spin–orbit shift.", "charges_and_bond_orders": "Intrinsic charges and spin populations come from the DFT code's own form of intrinsic atomic orbitals, and bond orders are Wiberg–Mayer indices in similar orbitals.", "spin_orbit_coupling": "Only degenerate radicals' first-order lowering is counted, from their PBE0 orbitals, or for a free atom from the DFT code's built-in PBE atom."}, "check_against_measurements": "This reaction counts as unchecked, as the check had too few cases like it. On 36 measured main-group bond enthalpies (nearly all to H, halogens or alkyls, and none of them to Ga or In), ωB97M-V is off by a mean of 10 kJ/mol (3.1%), and passes the marks that were set beforehand.", "check_of_the_search": "Of 139 random reactions that were searched again, with 2.5 times the effort and other random starts, 0 of 263 species and 2 of 32 saddles came out over 4 kJ/mol lower. The largest fall in a barrier was 41 kJ/mol (13%). The reaction enthalpies moved by a mean of 0.1 kJ/mol (0.04%). That leaves out 1 whose repeat hadn't ended.", "products_less_reactants": {"enthalpy_at_298_K_kJ_per_mol": {"ωB97M-V": 367.6, "PBE0-D3(BJ)": 336.5, "r²SCAN-D4": 339.5, "ωB97M(2)": 361.6, "CCSD(T)": 360.6}, "agreement": "The 5 values agree on its sign. They span 31 kJ/mol, or 8% of ωB97M-V's.", "its_parts_kJ_per_mol": {"ωB97M-V electronic energy": 383.2, "spin–orbit shift": 0.0, "PBE0-D3(BJ) zero-point energy": -21.1, "heating to 298 K": 5.5}, "PBE0-D3(BJ)_entropy_at_298_K_J_per_mol_K": 122, "ωB97M-V_Gibbs_energy_at_1_bar_kJ_per_mol": {"298 K": 331, "500 K": 306, "700 K": 280}, "D3(BJ)_dispersion's_part_of_PBE0's_value_kJ_per_mol": 0.5}, "the_broken_bond_in_PBE0-D3(BJ)": {"ligand": "H", "distances_Å": {"Al–H": 1.584}, "bond_order": 0.92, "relaxed_force_constant_N_per_m": 211, "ligand's_intrinsic_charge_e": -0.23, "ligand's_Bader_charge_e": -0.74, "electronic_energy_to_part_the_unrelaxed_fragments_kJ_per_mol": 353, "their_relaxation_afterwards_kJ_per_mol": {"the rest": -1, "the ligand": 0}}, "ceilings_on_the_rate": {"method": "A rough ceiling, as no path was searched: the equilibrium constant, times the rate at which the two products would rejoin if every collision of hard spheres 5 Å across did so, and at most kT/h. A barrier to rejoining, a change of spin or the need to line up makes the real rate lower, perhaps by powers of ten. It's the forward rate alone, in the high-pressure limit, so a small molecule at a reactor's pressure can be far slower, and a surface far faster. The rates aren't checked against measurements, and an error of 10 kJ/mol changes one 8-fold at 300 °C. The methods share their entropies, whose error can be tenfold too, and isn't in the spread.", "200 °C": {"log10_of_the_rate_per_s": {"ωB97M-V": -23.6, "PBE0-D3(BJ)": -20.1, "r²SCAN-D4": -20.5, "ωB97M(2)": -22.9, "CCSD(T)": -22.8}, "spread_across_methods_in_powers_of_ten": 3.4, "in_ωB97M-V": {"set_by": "the products' parting", "ΔH_kJ_per_mol": 369, "log10_of_the_prefactor_of_exp(−ΔH/RT)_per_s": 17.2}}, "300 °C": {"log10_of_the_rate_per_s": {"ωB97M-V": -16.5, "PBE0-D3(BJ)": -13.6, "r²SCAN-D4": -13.9, "ωB97M(2)": -15.9, "CCSD(T)": -15.8}, "spread_across_methods_in_powers_of_ten": 2.8, "in_ωB97M-V": {"set_by": "the products' parting", "ΔH_kJ_per_mol": 370, "log10_of_the_prefactor_of_exp(−ΔH/RT)_per_s": 17.3}}, "400 °C": {"log10_of_the_rate_per_s": {"ωB97M-V": -11.5, "PBE0-D3(BJ)": -9.1, "r²SCAN-D4": -9.3, "ωB97M(2)": -11.0, "CCSD(T)": -11.0}, "spread_across_methods_in_powers_of_ten": 2.4, "in_ωB97M-V": {"set_by": "the products' parting", "ΔH_kJ_per_mol": 371, "log10_of_the_prefactor_of_exp(−ΔH/RT)_per_s": 17.3}}}, "species": [{"species": "AlH2(NEt2)", "name": "(diethylamido)dihydridoaluminium", "formula": "C4H12AlN", "spin": "singlet", "starts_relaxed": {"by the learned potential": 32, "by DFT, until clearly higher": 3}, "in_PBE0-D3(BJ)": {"bonds_to_the_centre": [{"ligand": "H", "count": 2, "distances_Å": {"Al–H": 1.584}, "bond_order": 0.92, "relaxed_force_constant_N_per_m": 211, "ligand's_intrinsic_charge_e": -0.23}, {"ligand": "NEt2", "count": 1, "distances_Å": {"Al–N": 1.772}, "bond_order": 0.99, "relaxed_force_constant_N_per_m": 388, "ligand's_intrinsic_charge_e": -0.34}], "angles_degrees": {"H–Al–H": [125], "H–Al–N": [117, 118]}, "centre's_charge_e": {"intrinsic": 0.8, "Bader": 2.27}, "dipole_moment_D": 1.15, "highest_filled_level_eV": -6.45, "orbital_gap_eV": 5.61, "zero_point_energy_kJ_per_mol": 401.5, "entropy_at_298_K_J_per_mol_K": 375, "strongest_harmonic_infrared_bands_[cm⁻¹,km/mol]": [[585, 171], [767, 252], [1222, 112], [1924, 348], [3125, 120]], "atoms_Å": "Al 0.000 0.000 0.000; H -0.069 -0.146 -1.575; H 1.185 0.682 0.798; C -2.683 -2.750 0.702; C -2.493 -1.293 0.313; N -1.354 -0.649 0.941; C -1.395 -0.570 2.390; C -2.559 0.238 2.942; H -1.782 -3.329 0.489; H -2.912 -2.862 1.764; H -3.513 -3.186 0.142; H -2.356 -1.230 -0.771; H -3.417 -0.741 0.529; H -1.417 -1.576 2.831; H -0.458 -0.118 2.727; H -3.521 -0.221 2.708; H -2.558 1.249 2.529; H -2.486 0.311 4.029"}}, {"species": "AlH(NEt2)", "name": "(diethylamido)hydridoaluminium", "formula": "C4H11AlN", "spin": "doublet", "⟨S²⟩_in_ωB97M-V": 0.752, "starts_relaxed": {"by the learned potential": 32, "by DFT, until clearly higher": 3}, "in_PBE0-D3(BJ)": {"bonds_to_the_centre": [{"ligand": "H", "count": 1, "distances_Å": {"Al–H": 1.607}, "bond_order": 0.92, "relaxed_force_constant_N_per_m": 182, "ligand's_intrinsic_charge_e": -0.21}, {"ligand": "NEt2", "count": 1, "distances_Å": {"Al–N": 1.789}, "bond_order": 1.01, "relaxed_force_constant_N_per_m": 355, "ligand's_intrinsic_charge_e": -0.31}], "angles_degrees": {"H–Al–N": [113]}, "centre's_charge_e": {"intrinsic": 0.53, "Bader": 1.5}, "centre's_intrinsic_spin_population": 0.88, "dipole_moment_D": 1.33, "highest_filled_level_eV": -5.31, "orbital_gap_eV": 3.4, "zero_point_energy_kJ_per_mol": 380.4, "entropy_at_298_K_J_per_mol_K": 383, "strongest_harmonic_infrared_bands_[cm⁻¹,km/mol]": [[592, 60], [1181, 82], [1786, 213], [2980, 132], [3124, 98]], "atoms_Å": "Al 0.000 0.000 0.000; H -0.928 0.645 1.143; C 1.880 -0.454 -2.453; C 1.244 0.919 -2.453; N 0.409 1.162 -1.297; C -0.109 2.519 -1.240; C -1.164 2.836 -2.290; H 1.122 -1.242 -2.464; H 2.505 -0.602 -1.569; H 2.508 -0.583 -3.336; H 0.668 1.039 -3.379; H 2.035 1.683 -2.491; H 0.725 3.229 -1.337; H -0.540 2.683 -0.248; H -0.774 2.741 -3.304; H -1.524 3.861 -2.170; H -2.017 2.161 -2.190"}}, {"species": "H", "name": "hydrogen atom", "formula": "H", "smiles": "[H]", "spin": "doublet", "⟨S²⟩_in_ωB97M-V": 0.75}], "run_times": ["search over shapes, conformers and spins, with the learned potential OrbMol-v2, 2 runs (17 to 18 atoms): 59 to 68 s each on 4 vCPUs (AMD EPYC).", "PBE0-D3(BJ) relaxations and vibrations, in the DFT code, 2 runs (17 to 18 atoms): 124 to 227 s each on 8 vCPUs (AMD EPYC).", "single points in four functionals, with PBE0's charges and bond orders, in the DFT code, 2 runs (17 to 18 atoms): 71 to 101 s each on 8 vCPUs (AMD EPYC).", "PBE0-D3(BJ) relaxations and vibrations, in the DFT code (1 atoms): 4 s on 4 vCPUs (Intel Xeon).", "single points in four functionals, with PBE0's charges and bond orders, in the DFT code (1 atoms): 7 s on 4 vCPUs (Intel Xeon).", "CCSD(T) in a triple-zeta basis, and MP2 in a quadruple-zeta one, in the DFT code, 2 runs (17 to 18 atoms): 112 to 497 s each on 16 vCPUs (AMD EPYC).", "CCSD(T) in a triple-zeta basis, and MP2 in a quadruple-zeta one, in the DFT code (1 atoms): 2 s on 4 vCPUs (AMD EPYC).", "PBE0-D3(BJ) single points of the two unrelaxed fragments, in the DFT code (17 atoms): 12 s on 4 vCPUs (AMD EPYC)."]}